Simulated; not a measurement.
{"formula": "MnRhSbO6", "space_group": "C2/c", "property": "magnetic moments under pressure", "method": {"name": "r²SCAN+U (U = 1.7 eV on Mn), from cells of slightly less and more volume with the shape and atoms relaxed, at 0 K", "program": "dft", "known_error": "In our tests of r²SCAN on three strongly magnetic metals, the net moment's fall with pressure was within 12% of the measured one in two of them, but three times too small in YFe₂, and in 29 crystals whose d ln m/d ln V was 1 or more, another meta-GGA found no magnetic order in half, and typically differed by a factor of two in the rest."}, "notes": ["The values leave out spin–orbit coupling.", "The remaining notes are on the crystal's structure and ground state.", "The magnetic orders were compared without spin–orbit coupling, which is strong on Rh, and can change which is lowest.", "r²SCAN+U can choose the wrong magnetic order, or give one to a crystal that really has none.", "With a U, an order of the d orbitals can distort a crystal far more than it really does."], "caution": "Some of these results are doubtful; see the notes after them.", "structure": {"cell": {"a": 5.192, "b": 8.691, "c": 8.707, "beta": 93.17}, "sites": [["Mn", "4a", 0, 0, 0], ["Rh", "4e", 0, 0.3314, 0.25], ["Sb", "4e", 0, 0.6656, 0.25], ["O", "8f", 0.1454, 0.4968, 0.1293], ["O", "8f", 0.163, 0.167, 0.1263], ["O", "8f", 0.1647, 0.1719, 0.6273]], "relaxed_in": "r²SCAN+U (U = 1.7 eV on Mn)", "starting_structure": "a calculated one from the Alexandria database"}, "values": {"log_moment_slope_with_log_volume": 1.31, "hydrostatic_bulk_modulus_GPa": 128}, "ground_state": {"method": "r²SCAN+U", "program": "dft", "energy_above_hull_meV_per_atom": 131, "magnetic_order": "ferrimagnetic"}, "notes_on_the_results": {"notes": ["With 2% less and more volume (steps of 0.02 in ln V), and the shape and atoms relaxed, in the same magnetic order, the pressure changes by +2.68 and −2.43 GPa, which is a bulk modulus of 128 GPa. Each 1% of volume changes a by 0.27%, b by 0.15% and c by 0.60%, and the angles too.", "The integral of the spin density's size, which is 0.58 μB per atom, changes by −2.64% when squeezed and by +2.61% when stretched, so d ln m/d ln V is 1.31. The net moment doesn't change.", "Its elastic constants didn't settle whether the structure is mechanically stable, and these results are for it with its symmetry kept.", "The remaining notes are on the crystal's structure and ground state.", "The crystal comes out as a metal with its U, which suits insulators: a U favours moments, and an order of charges or orbitals that would open a gap can be missed.", "r²SCAN+U can leave a compound of trivalent Mn without a gap, and in another magnetic order, where the real one is an insulating antiferromagnet.", "The search for its ground state included starts in which octahedra of Mn had been given a Jahn–Teller distortion. Other distortions weren't searched for, so the crystal may be unstable against one.", "Its competing phases had fewer starts in their searches, so one with Mn may have a lower state too, which would raise the energy above the hull."]}, "run_times": {"this_property": ["r²SCAN+U relaxation in a fixed cell, 9 runs (18 atoms, 500 k-points, spin-polarised): from 75 s (3 steps) to 4.8 min (4 steps) on 16 vCPUs (Intel Xeon), summing to 25 min."]}}